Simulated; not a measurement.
{"formula": "HgSb4S8", "space_group": "C2/c", "property": "a calculation that gave no result", "of": "the band gap as a Kohn–Sham gap plus an explicit derivative discontinuity", "method": {"name": "the GLLB-SC potential, starting from the crystal as relaxed in r²SCAN+rVV10", "program": "GPAW 26.7.0", "in_general": "Kuisma and colleagues' potential (2010) models exact exchange, and jumps when an electron is added. It runs self-consistently on the ground state's structure, in any antiferromagnetic order, without spin–orbit coupling. Against measured gaps (Tran and Blaha's list, 2017), at measured cells, ours err by 0.35 eV without bias for 29 common s–p semiconductors. They average 0.8 eV too high for 19 wide-gap insulators, and 0.9 too low for four copper(I) compounds. GPAW gives the levels and the discontinuity, and our own scripts find the band edges. Any check in JDFTx uses pseudopotentials from an atomic solver of our own, since it can't read GPAW's files."}, "notes": ["Its times may leave out other runs that it had begun."], "structure": {"cell": {"a": 21.714, "b": 3.926, "c": 30.305, "beta": 104.1}, "sites": [["Hg", "4a", 0, 0, 0], ["Hg", "4e", 0, 0.5022, 0.25], ["Sb", "8f", 0.0745, 0.0202, 0.8693], ["Sb", "8f", 0.0746, 0.4828, 0.1193], ["Sb", "8f", 0.2142, 0.4727, 0.0423], ["Sb", "8f", 0.2142, 0.0449, 0.7921], ["S", "8f", 0.0387, 0.0023, 0.672], ["S", "8f", 0.0387, 0.4982, 0.4221], ["S", "8f", 0.0924, -0.0022, 0.5596], ["S", "8f", 0.0923, 0.4999, 0.3096], ["S", "8f", 0.1822, 0.4846, 0.2286], ["S", "8f", 0.1823, 0.0059, 0.9787], ["S", "8f", 0.2225, 0.0103, 0.6486], ["S", "8f", 0.2224, 0.4933, 0.8986]], "relaxed_in": "r²SCAN+rVV10", "starting_structure": "a measured one from the Crystallography Open Database"}, "notes_on_the_results": {"notes": ["It was stopped before it finished."]}, "run_times": {"this_calculation": ["GPAW, GLLB-SC ground state and band-edge search, unfinished (52 atoms, 12 k-points): 10 h on 32 vCPUs (AMD EPYC)."]}}